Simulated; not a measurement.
{"formula": "InSbS3", "space_group": "C2/m", "property": "orbital make-up of the electronic states", "method": {"name": "r²SCAN+rVV10, with Löwdin's projections of the states", "program": "our DFT code", "known_error": "In our tests on 61 crystals, our DFT code and VASP agreed within 0.05 eV on a centre and 1 point on a share nine times in ten, but another choice of orbitals often changes a share by 10 to 60% of itself, and typically moves a centre by 0.1 eV, or by 0.3 for an early metal's d and 0.7 for a metal's p."}, "notes": ["Our DFT code projects the states on free atoms' orbitals, made orthogonal by Löwdin's method, and our own script averages over energy, so counts and shares are approximate.", "A shell's centre is the mean energy of the middle 80% of its filled states, over all its element's atoms, and its marks are the means around their 10% and 90% points. Its count includes its share of the bonds, so a formally empty shell has one too.", "Energies are from the valence-band top, and states are counted down to −17 eV. A shell may have gaps between its marks, so its centre is a mean and needn't be a level. Weight in a distant band can pull a mark far out, and the centre too.", "The shares of the highest filled and the lowest empty state are means over any states that are degenerate with them. Those within 0.3 eV can differ, since a flatter band nearby can outweigh that state.", "The rest of the states lies in shells that aren't named, such as most elements' outer s, or in no orbital, as between the atoms.", "These states are calculated without spin–orbit coupling, which would split In 5p and Sb 5p.", "The remaining notes are on the crystal's structure and ground state.", "The gap in r²SCAN+rVV10 is typically 20 to 30% too narrow, by our tests."], "caution": "The crystal's structure or ground state is in some doubt; see the notes after the results.", "structure": {"cell": {"a": 18.943, "b": 3.984, "c": 6.471, "beta": 93.37}, "sites": [["In", "4i", 0.1053, 0, 0.0679], ["Sb", "4i", 0.4043, 0, 0.4342], ["S", "4i", 0.0165, 0, 0.7559], ["S", "4i", 0.1734, 0, 0.4185], ["S", "4i", 0.3317, 0, 0.0951]], "relaxed_in": "r²SCAN+rVV10", "starting_structure": "a calculated one from the Alexandria database"}, "values": {"filled_shells": {"In 5s": {"electrons_per_atom": 1.0, "centre_eV": -6.75, "lower_mark_eV": -13.6, "upper_mark_eV": -4.1}, "In 5p": {"electrons_per_atom": 1.5, "centre_eV": null, "lower_mark_eV": null, "upper_mark_eV": -2.2}, "Sb 5s": {"electrons_per_atom": 1.9, "centre_eV": -8.17, "lower_mark_eV": -13.2, "upper_mark_eV": -1.0}, "Sb 5p": {"electrons_per_atom": 2.3, "centre_eV": null, "lower_mark_eV": null, "upper_mark_eV": -1.8}, "S 3p": {"electrons_per_atom": 4.6, "centre_eV": -2.89, "lower_mark_eV": -5.9, "upper_mark_eV": -0.9}}, "shares_within_0.3_eV_of_the_valence_band_top_percent": {"S 3p": 78, "Sb 5s": 14, "Sb 5p": 5, "In 5p": 1, "the rest": 2}, "shares_within_0.3_eV_of_the_conduction_band_bottom_percent": {"Sb 5p": 33, "S 3p": 30, "In 5s": 19, "In 5p": 5, "Sb 5s": 1, "the rest": 13}, "shares_of_the_highest_filled_state_percent": {"S 3p": 78, "Sb 5s": 17, "Sb 5p": 3, "the rest": 2}, "shares_of_the_lowest_empty_state_percent": {"Sb 5p": 38, "S 3p": 25, "In 5s": 14, "In 5p": 4, "Sb 5s": 1, "the rest": 18}}, "ground_state": {"method": "r²SCAN+rVV10", "program": "our DFT code", "energy_above_hull_meV_per_atom": 99, "magnetic_order": "none"}, "notes_on_the_results": {"notes": ["Part of In 5p lies far down, among the s bands, which pull its lower mark down to −13.7 eV, and can pull its centre too, which comes out at −6.73 eV, so neither is given as a value.", "Part of Sb 5p lies far down, among the s bands, which pull its lower mark down to −12.2 eV, and can pull its centre too, which comes out at −4.68 eV, so neither is given as a value.", "The remaining notes are on the crystal's structure and ground state.", "The crystal lies 99 meV per atom above another structure of this formula, one from the Materials Project in space group Pnma."]}, "run_times": {"this_property": ["Our DFT code, r²SCAN+rVV10 single point with density of states (10 atoms, 196 k-points, 1,764-point k-mesh for the density of states): 37 s on 16 vCPUs (AMD EPYC)."]}}